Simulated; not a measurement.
{"title": "HCl turning OH into H₂O, on bare β-Ga₂O₃(010) (after 1 HCl)", "sort": "an anion's removal by an acid", "process": "chemical etching, by neutral molecules or atoms in a vacuum, with no ions, light or solvent", "equation": "*Ga + *OH + HCl(g) → *Ga–Cl + H₂O(g)", "notation": "A star marks an atom that is bound to the rest of the solid, a dot a dangling bond, and (g) one molecule or atom in the gas. A cation is written with every halogen that touches it, shared ones included, and without its other anions, so that isn't its valence.", "surface": "bare β-Ga₂O₃(010). The surface had already been through *Ga + *O + HCl(g) → *Ga–Cl + *O–H. Each earlier step gave the lowest such product that a search found, whatever its barrier.", "molecules": ["HCl, hydrogen chloride"], "series": [{"series": "A molecule parts over two of the surface's atoms (the etchant: HCl; the proton's relay: none; the earlier steps: 1 × HCl on one anion; the atoms to which its halves are drawn: a cation and OH)", "what_changes": "the surface and its site", "here": "bare β-Ga₂O₃(010); Ga and OH"}, {"series": "A molecule parts over two of the surface's atoms (the etchant: HX; the proton's relay: none; the surface: bare β-Ga₂O₃(010); the earlier steps: 1 × HX on one O; the atoms to which its halves are drawn: Ga and OH)", "what_changes": "the halogen X", "here": "Cl"}], "method": {"slab": "The slab was cut from the bulk crystal, with 6 planes, of which the lowest 2 are held. Its back is bare and relaxed. For this record DFT relaxed all but the 40 held atoms of the slab's 122 (Ga₄₈HO₇₂Cl), in a periodic cell of 11.59 by 12.21 Å at 104° (1.37 nm²) that is 25 Å high. The cell's sides and the held atoms' places were set beforehand, with our DFT code, another plane-wave PAW code.", "dft": "Plane-wave PAW DFT in VASP 6.6.1, with a cutoff of 500 eV, the Γ point alone, Gaussian smearing of 0.01 eV and a dipole correction. Each gas is one molecule in a box, at the same cutoff. The PAW datasets are VASP's Cl_h, Ga_d, H_GW and O_GW_new, whose projectors are applied in real space on slabs. Structures were converged on r²SCAN+rVV10's own forces, to 0.03 eV/Å unless a doubt says otherwise, by our optimiser, in which a learned potential only chooses the next point. Each energy is then a single point from a fresh start, with its total moment held at a whole number. Where a closed shell on a slab had orbitals that polarise easily, or a narrow gap, a start with opposed moments was tried too, and a triplet if that won, if the gap was narrow or, in r²SCAN+rVV10, if one atom had filled and empty levels close together. A molecule with a small gap was tried at other total moments. Other methods began from r²SCAN+rVV10's moments, and on a slab kept an open shell's total. The lowest state is given, and that search can miss a lower one. The values in HSE06-D3(BJ), rev-vdW-DF2 and RPBE are such single points on r²SCAN+rVV10's structures, and not those methods' own minima or saddles. RPBE has no dispersion term, so can put a state that dispersion binds, as it does a large adsorbed molecule, far too high. Short launches in RPBE start each run, seed its spins, and print the charges of r²SCAN+rVV10's orbitals, which they then hold still. Their energies and forces, of which VASP can warn, aren't used. HSE06's exact exchange is on VASP's coarser grid (PRECFOCK = Fast), which by an estimate puts about 1% of such cases off by 0.02 to 0.05 eV, or over 10% of a small value.", "search": "Paths were searched with the potential PET-MAD (PET-MAD-S 1.6, learned from r²SCAN without spin), with D3(BJ) added. From 2 choices of reacting atoms it relaxed 103 poses with the bonds half made, tried to climb from 9 of them to saddles, and drove the bonds from 10 other starts, and found 17 paths, repeats included. 3 of the lowest paths were then tried in DFT. The record gives one that runs downhill from the gas if there is one, and otherwise the lowest, preferring those without side reactions. Each saddle has a negative curvature in DFT, and was followed down on both sides. A lower path, or another reaction altogether, may exist. Any barrier between the gas and the path's start wasn't searched for in DFT. Beside those counts, a second search from 27 new starts, with another learned potential, offered DFT one further path. The path that is given came from it. The lowest product was also sought by a second search, from new starts.", "zero_point_terms": "They are harmonic, from the vibrations of 12 atoms at and around the reacting bonds, with all the others held. DFT's are from central differences of 0.03 Å, which soften the turning of an X–H, so that a free H₂'s or HF's reads up to about 200i cm⁻¹. "}, "known_errors": ["This sort of step hasn't been checked against measurements. Where 17 saddles from the same search were set against experiments, mostly for small molecules on silicon and metals, r²SCAN+rVV10's energy from the gas was off by 0.38 eV on average (70% of their mean size), and too low in 16. These checks, and any counts of repeated searches, are from calculations in our DFT code, another code. The quickest 26 of 28 steps that were searched afresh in both codes had the same sort of outcome, though in one a search found only a part of the path. Their r²SCAN+rVV10 barriers and other energies differed by a mean 0.018 eV (under 2%), and by at most 0.05 eV but for two reaction energies (0.13 and 0.28 eV), whose searches probably found different products. The other 2 weren't compared.", "In a random 44 steps with a whole barrier, a harder search from another seed moved that by a mean 0.04 eV (3%), and lowered no highest saddle by over 0.05 eV, but in two it found only a barrier 0.3 or 0.5 eV (5 or 48%) higher. Of eight with a partial or stray path, it lowered one by 1.05 eV (75% of those barriers' mean). Of 11 with no barrier, it gave a saddle in one. ", "Energies are electronic ones, extrapolated to no smearing, with no zero-point, thermal or entropy terms and no spin–orbit coupling. They hold for this slab and coverage, and the slab's size wasn't varied for this case.", "A surface that earlier steps prepared may not be in its lowest form. "], "doubts": ["Some of these results are doubtful; see the notes after them."], "reacting_bonds": {"mechanism_searched": "The molecule's Cl goes to Ga. Its H goes to OH, which leaves as H₂O.", "site_and_mechanism": "over two bonded atoms", "bonds_to_form": ["Ga101–Cl123", "O113–H124"], "bonds_to_break": ["Cl123–H124"], "bonds_free_to_break_or_stay": ["O113–Ga101", "O113–Ga103"]}, "outcome": "One saddle was found on the path. The step's largest rise is from the path's end to the products apart. Once what leaves is taken away, Cl123 moves by 1.6 Å and bonds to Ga103. No path with both motions was calculated, and one may rise higher.", "values": [{"quantity": "barrier", "definition": "The energy of the saddle less that of the path's start.", "eV": {"r²SCAN+rVV10": 0.15, "HSE06-D3(BJ)": 0.2, "rev-vdW-DF2": 0.16, "RPBE": 0.29}, "agreement": "The slab's 3 methods with dispersion span 0.05 eV, or 33% of r²SCAN+rVV10's value.", "zero_point_term_to_add_eV": {"r²SCAN+rVV10": -0.02}}, {"quantity": "saddle's energy from the gas", "definition": "The energy of the saddle less that of the reactants apart. It's negative where the saddle lies below the gas's level.", "eV": {"r²SCAN+rVV10": -0.19, "HSE06-D3(BJ)": -0.09, "rev-vdW-DF2": -0.11, "RPBE": 0.34}, "agreement": "The slab's 3 methods with dispersion agree on the sign, and span 0.10 eV, or 53% of r²SCAN+rVV10's value. RPBE, without dispersion, has the opposite sign to r²SCAN+rVV10.", "zero_point_term_to_add_eV": {"r²SCAN+rVV10": 0.02}}, {"quantity": "reverse barrier", "definition": "The energy of the saddle less that of the path's end.", "eV": {"r²SCAN+rVV10": 1.23, "HSE06-D3(BJ)": 1.3, "rev-vdW-DF2": 1.1, "RPBE": 0.94}, "agreement": "The slab's 3 methods with dispersion span 0.20 eV, or 16% of r²SCAN+rVV10's value.", "zero_point_term_to_add_eV": {"r²SCAN+rVV10": -0.13}}, {"quantity": "largest rise", "definition": "Each method's own largest rise from one state to a later one, between the reactants and the products, among the states that it calculated. In r²SCAN+rVV10 it's from the path's end to the products apart.", "eV": {"r²SCAN+rVV10": 1.44, "HSE06-D3(BJ)": 1.32, "rev-vdW-DF2": 1.24, "RPBE": 0.71}, "agreement": "The slab's 3 methods with dispersion span 0.20 eV, or 14% of r²SCAN+rVV10's value.", "zero_point_term_to_add_eV": {"r²SCAN+rVV10": -0.11}}, {"quantity": "adsorption energy", "definition": "The energy of the path's start less that of the reactants apart. It's negative where the gas binds, before it reacts. Only places near the reacting sites were searched.", "eV": {"r²SCAN+rVV10": -0.34, "HSE06-D3(BJ)": -0.29, "rev-vdW-DF2": -0.26, "RPBE": 0.05}, "agreement": "The slab's 3 methods with dispersion agree on the sign, and span 0.08 eV, or 24% of r²SCAN+rVV10's value. RPBE, without dispersion, has the opposite sign to r²SCAN+rVV10.", "zero_point_term_to_add_eV": {"r²SCAN+rVV10": 0.03}}, {"quantity": "reaction energy", "definition": "The energy of the products apart less that of the reactants apart. It's negative where the step releases energy. The surface after was relaxed from this path's end, and may not be in its lowest form.", "eV": {"r²SCAN+rVV10": 0.02, "HSE06-D3(BJ)": -0.08, "rev-vdW-DF2": 0.03, "RPBE": 0.11}, "agreement": "The slab's 3 methods with dispersion lie on both sides of zero, and span 0.11 eV.", "zero_point_term_to_add_eV": {"r²SCAN+rVV10": 0.04}}, {"quantity": "reaction energy before anything leaves", "definition": "The energy of the path's end less that of the reactants apart.", "eV": {"r²SCAN+rVV10": -1.42, "HSE06-D3(BJ)": -1.39, "rev-vdW-DF2": -1.2, "RPBE": -0.6}, "agreement": "The slab's 3 methods with dispersion agree on the sign, and span 0.22 eV, or 15% of r²SCAN+rVV10's value. RPBE, without dispersion, has the same sign as r²SCAN+rVV10.", "zero_point_term_to_add_eV": {"r²SCAN+rVV10": 0.14}}, {"quantity": "desorption energy of what leaves", "definition": "The energy of the products apart less that of the path's end. It includes the surface's relaxation afterwards, and no barrier to it was searched for.", "eV": {"r²SCAN+rVV10": 1.44, "HSE06-D3(BJ)": 1.32, "rev-vdW-DF2": 1.24, "RPBE": 0.71}, "agreement": "The slab's 3 methods with dispersion agree on the sign, and span 0.20 eV, or 14% of r²SCAN+rVV10's value. RPBE, without dispersion, has the same sign as r²SCAN+rVV10.", "zero_point_term_to_add_eV": {"r²SCAN+rVV10": -0.11}}], "rate_constants": {"about": "log₁₀ of rates in s⁻¹ over one saddle at one site, by harmonic transition-state theory. Each takes its method's energies, and r²SCAN+rVV10's quantum vibrations of the atoms that the zero-point terms cover, with those under 50 cm⁻¹ raised to that. The spread is that of the methods with dispersion. It isn't the whole error, since tunnelling, other paths, anharmonic motion and the other atoms' entropy are left out. None is given where a barrier is too low for the theory, or from a molecule that the method binds by under 3kT. They haven't been checked against measurements, and aren't rates of growth or etching.", "tables": [{"of": "From the gas over the saddle. It's for a free site and an ideal gas at 1 Torr, and holds while adsorbed molecules mostly desorb again. None is given where they would mostly fill the site. The products lie above this saddle, so the whole step can be far slower.", "rates": [{"celsius": 25, "log10_per_second": {"r²SCAN+rVV10": null, "HSE06-D3(BJ)": 4.0, "rev-vdW-DF2": 4.2, "RPBE": -3.3}}, {"celsius": 250, "log10_per_second": {"r²SCAN+rVV10": 4.3, "HSE06-D3(BJ)": 3.4, "rev-vdW-DF2": 3.5, "RPBE": -0.8}, "spread_in_decades": 0.9}, {"celsius": 600, "log10_per_second": {"r²SCAN+rVV10": 3.7, "HSE06-D3(BJ)": 3.1, "rev-vdW-DF2": 3.2, "RPBE": 0.6}, "spread_in_decades": 0.6}]}, {"of": "From the path's start over the saddle. The molecule can desorb instead, so this doesn't rank gases by how readily they react. The products lie above this saddle, so the whole step can be far slower.", "rates": [{"celsius": 25, "log10_per_second": {"r²SCAN+rVV10": 9.5, "HSE06-D3(BJ)": 8.6, "rev-vdW-DF2": 9.4, "RPBE": null}, "spread_in_decades": 0.9}, {"celsius": 250, "log10_per_second": {"r²SCAN+rVV10": 10.3, "HSE06-D3(BJ)": 9.7, "rev-vdW-DF2": 10.2, "RPBE": null}, "spread_in_decades": 0.6}, {"celsius": 600, "log10_per_second": {"r²SCAN+rVV10": 10.6, "HSE06-D3(BJ)": 10.3, "rev-vdW-DF2": 10.6, "RPBE": null}, "spread_in_decades": 0.3}]}, {"of": "Backwards from the path's end over the saddle. The molecule can desorb instead, so this doesn't rank gases by how readily they react.", "rates": [{"celsius": 25, "log10_per_second": {"r²SCAN+rVV10": -5.8, "HSE06-D3(BJ)": -7.1, "rev-vdW-DF2": -3.6, "RPBE": -0.9}, "spread_in_decades": 3.5}, {"celsius": 250, "log10_per_second": {"r²SCAN+rVV10": 2.4, "HSE06-D3(BJ)": 1.7, "rev-vdW-DF2": 3.7, "RPBE": 5.2}, "spread_in_decades": 2.0}, {"celsius": 600, "log10_per_second": {"r²SCAN+rVV10": 6.8, "HSE06-D3(BJ)": 6.4, "rev-vdW-DF2": 7.6, "RPBE": 8.5}, "spread_in_decades": 1.2}]}]}, "notes": ["A separate search over sites and conformers found no product of this equation alone that lies more than 0.05 eV below this path's."], "states": {"about": "All of these are r²SCAN+rVV10's, unless a key names another method. An atom's number is its place in the cell, and a bonded neighbour is any atom within about 1.3 times the sum of the covalent radii, which at a saddle can be a mere contact. Energies count from the surface before the step, with any arriving gas far away. An imaginary wavenumber is from DFT's curvature along a direction that the optimiser's model gave, so its size is roughly a lower limit. Stiff vibrations are the harmonic ones above 1300 cm⁻¹, of the atoms around the reacting bonds alone. A slab's gap and edges are those of the whole thin slab at its k-points, surface states and underside included, so they aren't the material's own. Where a molecule has no bound empty level, its LUMO is a state of its box. The dipole is the whole cell's, and is positive where its positive end is on top. Bader's charges are from VASP's smooth valence density, in basins that critic2 found, and in tests lay up to 0.23 e from those of our DFT code (about 6% of Si's, and 10% of H's). ", "in_order": [{"state": "the surface before the step", "is": "a minimum", "lengths_Å": {"O113–Ga101": 1.93, "O113–Ga103": 1.95}, "stiff_vibrations_per_cm": [3489], "bonded_neighbours_Å": {"Ga101": "O110 1.77, O99 1.87, O113 1.93, O111 1.95", "Ga103": "O112 1.79, O115 1.86, O97 1.88, O113 1.95", "O113": "H122 0.98, Ga101 1.93, Ga103 1.95"}, "bader_charges_e": {"Ga101": 1.89, "Ga103": 1.91, "O113": -1.3}, "gap_eV": {"r²SCAN+rVV10": 1.86, "HSE06-D3(BJ)": 3.04}, "band_edges_from_the_vacuum_eV": {"r²SCAN+rVV10": {"highest_filled": -6.59, "lowest_empty": -4.73}, "HSE06-D3(BJ)": {"highest_filled": -7.39, "lowest_empty": -4.35}}, "dipole_e_Å": -0.17}, {"state": "the arriving gas", "is": "a molecule of HCl", "lengths_Å": {"Cl123–H124": 1.28}, "stiff_vibrations_per_cm": [2979], "bonded_neighbours_Å": {"Cl123": "H124 1.28", "H124": "Cl123 1.28"}, "bader_charges_e": {"Cl123": -0.3, "H124": 0.3}, "homo_lumo_gap_eV": {"r²SCAN+rVV10": 7.79, "HSE06-D3(BJ)": 8.3}}, {"state": "the path's start", "is": "a minimum", "energy_eV": -0.34, "lengths_Å": {"Ga101–Cl123": 2.79, "O113–H124": 3.23, "Cl123–H124": 1.28, "O113–Ga101": 1.95, "O113–Ga103": 1.94}, "stiff_vibrations_per_cm": [2929, 3511], "bonded_neighbours_Å": {"Ga101": "O110 1.78, O99 1.89, O113 1.95, O111 1.96, Cl123 2.79", "Ga103": "O112 1.79, O115 1.86, O97 1.88, O113 1.94", "O113": "H122 0.98, Ga103 1.94, Ga101 1.95", "Cl123": "H124 1.28, Ga101 2.79", "H124": "Cl123 1.28"}, "bader_charges_e": {"Ga101": 1.89, "Ga103": 1.91, "O113": -1.3, "Cl123": -0.28, "H124": 0.33, "sum over the atoms from the gas": 0.05}, "gap_eV": {"r²SCAN+rVV10": 1.9, "HSE06-D3(BJ)": 3.07}, "dipole_e_Å": 0.09}, {"state": "the saddle", "is": "a saddle", "energy_eV": -0.19, "lengths_Å": {"Ga101–Cl123": 2.54, "O113–H124": 1.45, "Cl123–H124": 1.4, "O113–Ga101": 2.2, "O113–Ga103": 1.94}, "angles_deg": {"H124–Cl123–Ga101": 66, "O113–Ga101–Cl123": 70, "Cl123–H124–O113": 147, "Ga101–O113–H124": 77, "Ga103–O113–H124": 131}, "imaginary_wavenumber_per_cm": 233, "stiff_vibrations_per_cm": [1653, 3434], "bonded_neighbours_Å": {"Ga101": "O110 1.77, O99 1.90, O111 1.94, O113 2.20, Cl123 2.54", "Ga103": "O112 1.78, O115 1.86, O97 1.88, O113 1.94", "O113": "H122 0.98, Ga103 1.94, Ga101 2.20", "Cl123": "H124 1.40, Ga101 2.54", "H124": "Cl123 1.40"}, "bader_charges_e": {"Ga101": 1.87, "Ga103": 1.91, "O113": -1.28, "Cl123": -0.46, "H124": 0.47}, "gap_eV": {"r²SCAN+rVV10": 1.89, "HSE06-D3(BJ)": 3.06}, "dipole_e_Å": -0.22}, {"state": "the path's end", "is": "a minimum", "energy_eV": -1.42, "lengths_Å": {"Ga101–Cl123": 2.18, "O113–H124": 0.99, "Cl123–H124": 2.03, "O113–Ga101": 3.81, "O113–Ga103": 1.91}, "stiff_vibrations_per_cm": [1534, 2706, 3273], "bonded_neighbours_Å": {"Ga101": "O110 1.77, O99 1.92, O111 1.95, Cl123 2.18", "Ga103": "O112 1.77, O115 1.84, O97 1.89, O113 1.91", "O113": "H124 0.99, H122 1.02, Ga103 1.91", "Cl123": "Ga101 2.18", "H124": "O113 0.99"}, "bader_charges_e": {"Ga101": 1.81, "Ga103": 1.9, "O113": -1.35, "Cl123": -0.58, "H124": 0.69}, "gap_eV": {"r²SCAN+rVV10": 1.87, "HSE06-D3(BJ)": 3.04}, "dipole_e_Å": -0.46}, {"state": "the surface after the step", "is": "a minimum", "lengths_Å": {"Ga101–Cl123": 2.31}, "bonded_neighbours_Å": {"Ga101": "O110 1.76, O99 1.86, O111 1.93, Cl123 2.31", "Ga103": "O112 1.78, O115 1.85, O97 1.87, Cl123 2.34", "Cl123": "Ga101 2.31, Ga103 2.34"}, "bader_charges_e": {"Ga101": 1.82, "Ga103": 1.84, "Cl123": -0.54}, "gap_eV": {"r²SCAN+rVV10": 1.85, "HSE06-D3(BJ)": 3.02}, "band_edges_from_the_vacuum_eV": {"r²SCAN+rVV10": {"highest_filled": -6.74, "lowest_empty": -4.89}, "HSE06-D3(BJ)": {"highest_filled": -7.54, "lowest_empty": -4.53}}, "dipole_e_Å": -0.32, "other_bonds_since_the_reactants": "Ga103–Cl123 formed"}, {"state": "the leaving gas", "is": "a molecule of H₂O", "lengths_Å": {"O113–H124": 0.96}, "stiff_vibrations_per_cm": [1638, 3784, 3886], "bonded_neighbours_Å": {"O113": "H122 0.96, H124 0.96", "H124": "O113 0.96"}, "bader_charges_e": {"O113": -1.24, "H124": 0.63}, "homo_lumo_gap_eV": {"r²SCAN+rVV10": 7.2, "HSE06-D3(BJ)": 7.95}}]}, "structures": {"about": "Positions in Å of the reacting groups and the atoms that hold them, with the vacuum along +z. The minima and saddles are r²SCAN+rVV10's. The slab is periodic in its plane, so two bonded atoms may be printed a cell apart.", "the path's start": "O97 1.59 0.03 12.14; O99 4.22 -0.06 12.16; Ga101 4.83 0.23 13.92; Ga103 1.75 -0.94 13.74; O110 5.88 1.67 13.83; O111 5.59 -1.57 13.79; O112 0.12 -1.66 13.96; O113 3.05 0.14 14.70; O115 3.03 -2.29 13.65; H122 2.76 1.03 14.98; Cl123 5.70 0.15 16.57; H124 5.14 -0.96 16.89", "the saddle": "O97 1.58 0.02 12.14; O99 4.21 -0.04 12.22; Ga101 4.95 0.21 13.96; Ga103 1.70 -0.99 13.71; O110 5.92 1.69 13.81; O111 5.61 -1.61 13.75; O112 0.09 -1.72 13.93; O113 2.89 0.17 14.72; O115 3.03 -2.29 13.67; H122 2.58 1.09 14.84; Cl123 4.97 -0.10 16.48; H124 3.69 -0.08 15.91", "the path's end": "O97 1.53 -0.02 12.21; O99 4.18 0.02 12.34; Ga101 5.15 0.23 13.99; Ga103 1.51 -1.17 13.71; O110 6.07 1.72 13.77; O111 5.65 -1.64 13.72; O112 0.01 -2.10 13.76; O113 1.51 0.11 15.14; O115 3.00 -2.26 13.72; H122 1.11 0.97 14.76; Cl123 4.36 0.00 16.01; H124 2.40 0.27 15.54"}, "notes_on_the_results": {"doubts": ["One of the potential's lowest adsorbed complexes reacted as DFT relaxed it, by this step or another, so there may be a way with no barrier."]}, "run_times": ["search for the lowest product with the learned potential PET-MAD and D3(BJ), 2 runs (122 to 124 atoms): 343 to 344 s each on 16 vCPUs (AMD EPYC).", "r²SCAN+rVV10 relaxation in VASP, with the learned potential PET-MAD choosing the steps, 12 runs (120 to 124 atoms): 754 to 4,680 s each on 32 vCPUs (AMD EPYC, Intel Xeon).", "r²SCAN+rVV10 single point in VASP, after a rough start in RPBE, 15 runs (120 to 124 atoms): 447 to 891 s each on 32 vCPUs (AMD EPYC, Intel Xeon).", "r²SCAN+rVV10 relaxation of a molecule in VASP, with the learned potential PET-MAD choosing the steps, 2 runs (2 to 3 atoms): 57 to 155 s each on 8 vCPUs (AMD EPYC).", "r²SCAN+rVV10 single point of a molecule in VASP, after a rough start in RPBE, 2 runs (2 to 3 atoms): 91 to 102 s each on 8 vCPUs (AMD EPYC).", "relaxations with the learned potential PET-MAD and D3(BJ), 2 runs (121 to 122 atoms): 161 to 408 s each on 8 vCPUs (AMD EPYC, Intel Xeon).", "search for the step's paths with the learned potential PET-MAD and D3(BJ) (124 atoms): 3,798 s on 16 vCPUs (AMD EPYC).", "starts for a second search with the learned potential PET-MAD and D3(BJ) (124 atoms): 247 s on 8 vCPUs (Intel Xeon).", "searches for saddles and their ends with a learned potential, and not DFT (124 atoms): 166 s on one shared H100.", "single points on a second search's paths with the learned potential PET-MAD and D3(BJ) (124 atoms): 60 s on 4 vCPUs (Intel Xeon).", "r²SCAN+rVV10 search for saddles and their ends in VASP, with the learned potential PET-MAD choosing the steps (124 atoms): 14,697 s on 32 vCPUs (Intel Xeon).", "first guesses at the step's saddles with the learned potential PET-MAD and D3(BJ) (124 atoms): 213 s on 16 vCPUs (Intel Xeon).", "relaxations with a learned potential, and not DFT (121 atoms): 15 s on one shared H100.", "checks of the proposed structures with the learned potential PET-MAD and D3(BJ) (124 atoms): 36 s on 8 vCPUs (Intel Xeon).", "rev-vdW-DF2 single point of a molecule in VASP, after a rough start in RPBE, 2 runs (2 to 3 atoms): 44 to 48 s each on 8 vCPUs (AMD EPYC, Intel Xeon).", "RPBE single point of a molecule in VASP, after a rough start in RPBE, 2 runs (2 to 3 atoms): 21 to 26 s each on 8 vCPUs (AMD EPYC, Intel Xeon).", "HSE06-D3(BJ) single point of a molecule in VASP, after a rough start in RPBE, 2 runs (2 to 3 atoms): 32 to 37 s each on 8 vCPUs (AMD EPYC, Intel Xeon).", "rev-vdW-DF2 single point in VASP, after a rough start in RPBE, 5 runs (121 to 124 atoms): 595 to 1,141 s each on 16 vCPUs (AMD EPYC, Intel Xeon).", "RPBE single point in VASP, after a rough start in RPBE, 5 runs (121 to 124 atoms): 463 to 611 s each on 16 vCPUs (AMD EPYC, Intel Xeon).", "HSE06-D3(BJ) single point in VASP, after a rough start in RPBE, 5 runs (121 to 124 atoms): 1,424 to 2,554 s each on 32 vCPUs (AMD EPYC, Intel Xeon).", "r²SCAN+rVV10 force constants by finite differences in VASP, 5 runs (121 to 124 atoms): 9,979 to 29,678 s each on 32 vCPUs (AMD EPYC, Intel Xeon).", "r²SCAN+rVV10 force constants by finite differences in VASP, 2 runs (2 to 3 atoms): 359 to 473 s each on 8 vCPUs (AMD EPYC, Intel Xeon)."]}